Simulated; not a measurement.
{"series": "The ions of Zr(MeCp)ₙMe(OMe), in the gas", "what_changes": "the number of MeCp ligands, n", "about": "These values are gathered from the members' own records, and the series may have further members that aren't given here. A pair of members is compared in the methods that have both. The methods disagree on it if two put it in opposite orders, each by more than any stated margin, and it's otherwise too close to tell if one is within that margin. Signs are counted likewise. A percentage is null where the mean size is within the margin. Agreement between methods doesn't show that they're right.", "quantities": [{"quantity": "the vertical ionisation energy, in eV", "methods_and_checks": ["Single points in PySCF, in a triple-zeta basis with diffuse functions (quadruple zeta for CCSD(T)), on ωB97X-D3(BJ) structures, with a shared spin–orbit shift and, unless the value is vertical, zero-point energy. A member may never have been made. The check that follows covers only the members that are marked as within it. On 24 measured vertical ionisation energies of transition metals' compounds (d⁰ and d¹⁰ halides and oxides, metallocenes and two carbonyls), ωB97M-V is off by a mean of 0.22 eV (2.3%), which passes the limit of 5% that was set beforehand, as do its trends."], "members": [{"member": "ZrMe(OMe)", "note": "The methods disagree on the spin of ZrMe(OMe): the singlet is lower in ωB97M-V, by up to 0.04 eV. The relaxed ZrMe(OMe) is taken as the triplet in every method.", "ωB97M-V": 6.14, "PBE0-D3(BJ)": 6.23, "r²SCAN-D4": 6.22, "B2GP-PLYP-D3(BJ)": 6.16, "CCSD(T)": 6.2}, {"member": "Zr(MeCp)Me(OMe)", "ωB97M-V": 5.88, "PBE0-D3(BJ)": 5.88, "r²SCAN-D4": 5.9, "B2GP-PLYP-D3(BJ)": 5.85}, {"member": "Zr(MeCp)2Me(OMe)", "ωB97M-V": 7.93, "PBE0-D3(BJ)": 7.57, "r²SCAN-D4": 7.36, "B2GP-PLYP-D3(BJ)": 7.77}], "agreement": {"margin": 0.05, "all methods": {"on_each_member's_sign": {"agree": 3, "disagree": 0}, "on_each_pair's_order": {"agree": 3, "disagree": 0}}, "PBE0-D3(BJ) against ωB97M-V": {"on_each_member's_sign": {"agree": 3, "disagree": 0}, "on_each_pair's_order": {"agree": 3, "disagree": 0}, "mean_difference": -0.09, "mean_absolute_difference_as_percent_of_the_mean_size": 2.3, "mean_absolute_difference_in_changes_between_members_as_percent_of_their_mean_size": 22.0}, "r²SCAN-D4 against ωB97M-V": {"on_each_member's_sign": {"agree": 3, "disagree": 0}, "on_each_pair's_order": {"agree": 3, "disagree": 0}, "mean_difference": -0.157, "mean_absolute_difference_as_percent_of_the_mean_size": 3.4, "mean_absolute_difference_in_changes_between_members_as_percent_of_their_mean_size": 31.7}, "B2GP-PLYP-D3(BJ) against ωB97M-V": {"on_each_member's_sign": {"agree": 3, "disagree": 0}, "on_each_pair's_order": {"agree": 3, "disagree": 0}, "mean_difference": -0.0567, "mean_absolute_difference_as_percent_of_the_mean_size": 1.1, "mean_absolute_difference_in_changes_between_members_as_percent_of_their_mean_size": 8.8}}}, {"quantity": "the adiabatic ionisation energy, in eV", "methods_and_checks": ["Single points in PySCF, in a triple-zeta basis with diffuse functions (quadruple zeta for CCSD(T)), on ωB97X-D3(BJ) structures, with a shared spin–orbit shift and, unless the value is vertical, zero-point energy. A member may never have been made. Each ion has the lowest form that any start reached. Other isomers weren't searched for, and may lie lower. The check that follows covers only the members that are marked as within it. On 23 measured adiabatic ionisation energies of transition metals' compounds (small oxides, carbonyls, Cp compounds and three monofluorides), ωB97M-V is off by a mean of 0.22 eV (2.9%), which passes the limit of 5% that was set beforehand, as do its trends."], "members": [{"member": "ZrMe(OMe)", "note": "The methods disagree on the spin of ZrMe(OMe): the singlet is lower in ωB97M-V, by up to 0.04 eV. The relaxed ZrMe(OMe) is taken as the triplet in every method.", "ωB97M-V": 5.83, "PBE0-D3(BJ)": 5.87, "r²SCAN-D4": 5.85, "B2GP-PLYP-D3(BJ)": 5.78, "CCSD(T)": 5.84}, {"member": "Zr(MeCp)Me(OMe)", "ωB97M-V": 5.76, "PBE0-D3(BJ)": 5.7, "r²SCAN-D4": 5.72, "B2GP-PLYP-D3(BJ)": 5.7}, {"member": "Zr(MeCp)2Me(OMe)", "ωB97M-V": 7.4, "PBE0-D3(BJ)": 7.25, "r²SCAN-D4": 7.19, "B2GP-PLYP-D3(BJ)": 7.3}], "agreement": {"margin": 0.05, "all methods": {"on_each_member's_sign": {"agree": 3, "disagree": 0}, "on_each_pair's_order": {"agree": 3, "disagree": 0}}, "PBE0-D3(BJ) against ωB97M-V": {"on_each_member's_sign": {"agree": 3, "disagree": 0}, "on_each_pair's_order": {"agree": 3, "disagree": 0}, "mean_difference": -0.0567, "mean_absolute_difference_as_percent_of_the_mean_size": 1.3, "mean_absolute_difference_in_changes_between_members_as_percent_of_their_mean_size": 11.6}, "r²SCAN-D4 against ωB97M-V": {"on_each_member's_sign": {"agree": 3, "disagree": 0}, "on_each_pair's_order": {"agree": 3, "disagree": 0}, "mean_difference": -0.0767, "mean_absolute_difference_as_percent_of_the_mean_size": 1.4, "mean_absolute_difference_in_changes_between_members_as_percent_of_their_mean_size": 14.0}, "B2GP-PLYP-D3(BJ) against ωB97M-V": {"on_each_member's_sign": {"agree": 3, "disagree": 0}, "on_each_pair's_order": {"agree": 3, "disagree": 0}, "mean_difference": -0.07, "mean_absolute_difference_as_percent_of_the_mean_size": 1.1, "mean_absolute_difference_in_changes_between_members_as_percent_of_their_mean_size": 3.0}}}, {"quantity": "the adiabatic electron affinity, in eV", "methods_and_checks": ["Single points in PySCF, in a triple-zeta basis with diffuse functions (quadruple zeta for CCSD(T)), on ωB97X-D3(BJ) structures, with a shared spin–orbit shift and, unless the value is vertical, zero-point energy. A member may never have been made. Each ion has the lowest form that any start reached. Other isomers weren't searched for, and may lie lower. The check that follows covers only the members that are marked as within it. On 36 measured adiabatic electron affinities of transition metals' compounds (mostly oxides and carbonyls, with only two halides), ωB97M-V is off by a mean of 0.20 eV (9.8%), which passes the limit of 12% that was set beforehand, as do its trends."], "members": [{"member": "ZrMe(OMe)", "note": "The methods disagree on the spin of ZrMe(OMe): the singlet is lower in ωB97M-V, by up to 0.04 eV. The relaxed ZrMe(OMe) is taken as the triplet in every method. In the reference determinant of B2GP-PLYP-D3(BJ), ZrMe(OMe)⁻ is a mixture of spins (⟨S²⟩ is 0.96, against 0.75 for a pure doublet), which makes B2GP-PLYP-D3(BJ) less sure.", "ωB97M-V": 0.69, "PBE0-D3(BJ)": 0.53, "r²SCAN-D4": 0.52, "B2GP-PLYP-D3(BJ)": 0.61, "CCSD(T)": 0.82}, {"member": "Zr(MeCp)Me(OMe)", "ωB97M-V": 0.16, "PBE0-D3(BJ)": 0.13, "r²SCAN-D4": 0.15, "B2GP-PLYP-D3(BJ)": 0.25}, {"member": "Zr(MeCp)2Me(OMe)", "note": "In ωB97M-V the anion lies above the neutral and a free electron, so it's at best metastable.", "ωB97M-V": -0.04, "PBE0-D3(BJ)": -0.03, "r²SCAN-D4": 0.05, "B2GP-PLYP-D3(BJ)": -0.13}], "agreement": {"margin": 0.05, "all methods": {"on_each_member's_sign": {"agree": 2, "disagree": 0, "too_close_to_tell": 1}, "on_each_pair's_order": {"agree": 3, "disagree": 0}}, "PBE0-D3(BJ) against ωB97M-V": {"on_each_member's_sign": {"agree": 2, "disagree": 0, "too_close_to_tell": 1}, "on_each_pair's_order": {"agree": 3, "disagree": 0}, "mean_difference": -0.06, "mean_absolute_difference_as_percent_of_the_mean_size": 22.5, "mean_absolute_difference_in_changes_between_members_as_percent_of_their_mean_size": 23.3}, "r²SCAN-D4 against ωB97M-V": {"on_each_member's_sign": {"agree": 2, "disagree": 0, "too_close_to_tell": 1}, "on_each_pair's_order": {"agree": 3, "disagree": 0}, "mean_difference": -0.03, "mean_absolute_difference_as_percent_of_the_mean_size": 30.3, "mean_absolute_difference_in_changes_between_members_as_percent_of_their_mean_size": 35.6}, "B2GP-PLYP-D3(BJ) against ωB97M-V": {"on_each_member's_sign": {"agree": 2, "disagree": 0, "too_close_to_tell": 1}, "on_each_pair's_order": {"agree": 3, "disagree": 0}, "mean_difference": -0.0267, "mean_absolute_difference_as_percent_of_the_mean_size": 29.2, "mean_absolute_difference_in_changes_between_members_as_percent_of_their_mean_size": 24.7}}}, {"quantity": "the peak of the total cross section for ionisation by electrons, in Å²", "methods_and_checks": ["The binary-encounter-Bethe (BEB) model, on PySCF's Hartree–Fock orbitals with its threshold moved to DFT's ionisation energy, or on G₀W₀'s levels from ωB97X-D3(BJ). Both have core potentials beyond Ne. On 1 measured peak cross section of a transition metal's compound, BEB on Hartree–Fock's levels is off by 0.30 Å² (2.0%), but that is too few to judge."], "members": [{"member": "ZrMe(OMe)", "note": "The methods disagree on the spin of ZrMe(OMe): the singlet is lower in ωB97M-V, by up to 0.04 eV. The relaxed ZrMe(OMe) is taken as the triplet in every method.", "BEB on Hartree–Fock's levels": 13.3, "BEB on G₀W₀'s levels": 14.9}, {"member": "Zr(MeCp)Me(OMe)", "BEB on Hartree–Fock's levels": 25.6, "BEB on G₀W₀'s levels": 29.3}, {"member": "Zr(MeCp)2Me(OMe)", "BEB on Hartree–Fock's levels": 38.0, "BEB on G₀W₀'s levels": 44.2}], "agreement": {"BEB on G₀W₀'s levels against BEB on Hartree–Fock's levels": {"on_each_member's_sign": {"agree": 3, "disagree": 0}, "on_each_pair's_order": {"agree": 3, "disagree": 0}, "mean_difference": 3.83, "mean_absolute_difference_as_percent_of_the_mean_size": 15.0, "mean_absolute_difference_in_changes_between_members_as_percent_of_their_mean_size": 18.6}}}, {"quantity": "the mean static electronic polarisability, in Å³", "methods_and_checks": ["ωB97M-V without its VV10 term, in PySCF, with all electrons in x2c-TZVPPall and diffuse functions. The polarisability is the electronic part alone, from the dipole in small static fields. The check that follows covers only the members that are marked as within it. On 16 measured polarisabilities (of hydrides, halides, three metallocenes and OsO4), ωB97M-V is off by a mean of 0.31 Å³ (3.6%), which passes the limit of 6% that was set beforehand, as do its trends."], "members": [{"member": "ZrMe(OMe)", "note": "The methods disagree on the spin of ZrMe(OMe): the singlet is lower in ωB97M-V, by up to 0.04 eV. The relaxed ZrMe(OMe) is taken as the triplet in every method.", "ωB97M-V": 17.6}, {"member": "Zr(MeCp)Me(OMe)", "ωB97M-V": 21.4}, {"member": "Zr(MeCp)2Me(OMe)", "ωB97M-V": 29.2}]}]}